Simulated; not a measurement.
{"formula": "AlWO4", "space_group": "C2/m", "property": "point defect", "of": {"defect": "interstitial H"}, "method": {"name": "r²SCAN supercell at one k-point, searched from several starting structures in PBEsol, corrected for its size, and set against HSE06's band edges", "program": "VASP 6.6.1, with our DFT code for the band edges and the permittivity, and pydefect 0.10.1 for the correction", "known_error": "This sort of defect wasn't checked systematically, but donors' levels deeper than 0.1 eV were 0.4 eV from measured ones on average, and anion vacancies' 0.6 eV; formation energies were 0.5 eV off for Schottky and Frenkel pairs, nearly all in halides, and a like calculation of neutral oxygen vacancies was 0.8 eV off."}, "notes": ["Charges from +1 to −1 were calculated, in a supercell of 96 atoms whose images lie 10.8 Å apart. There, at one mean-value k-point, away from Γ, VASP relaxed 14 defect structures with PBEsol, and then, with r²SCAN, the best at each charge that the defect held. A relaxation stops, often at its first step in the second functional, once it is predicted to gain under 4 meV more in the first or 8 meV in the second, and that gain is counted. One that runs out of steps may have up to 50 meV left. The size correction (after Kumagai and Oba) uses a static permittivity of 9 to 31 by axis.", "Only its likeliest places were calculated, so a lower one may have been missed. Only the nearest neighbours are listed, so longer bonds may be left out.", "The remaining notes are on the crystal's structure and ground state.", "The gap in r²SCAN is typically 20 to 30% too narrow, by our tests."], "values": {"host_band_gap_eV": 2.34, "stable_charges": [1, 0], "further_charges_may_be_stable": true, "transition_levels": [{"charges": "+1/0", "above_valence_band_eV": 1.59, "below_conduction_band_eV": 0.75, "kind": "electron localised at the defect"}], "formation_energy_with_fermi_level_at_valence_band_top_eV": {"+1": -0.6, "0": 0.99}, "formation_energy_with_fermi_level_in_mid_gap_eV": 0.57, "growth_for_these_energies": {"favours_the_defect": "most", "chemical_potentials_from_elements_at_0_K_eV": {"H": -0.71}, "in_equilibrium_with": ["H₂ gas at 1000 K and 1 bar"]}, "unpaired_electrons": {"+1": 0, "0": 1}, "capture_of_a_carrier": {"charge_before": 0, "captures": "hole", "zero_phonon_line_eV": 1.59, "relaxation_energy_eV": 0.71, "mean_phonon_energy_meV": 87, "huang_rhys_factor": 8.2, "classical_barrier_to_nonradiative_capture_eV": 0.27, "emission_peak_if_radiative_eV": 0.87, "emission_width_at_300_K_eV": 0.61}}, "structure": {"cell": {"a": 9.112, "b": 5.72, "c": 4.56, "beta": 92.32}, "sites": [["Al", "4i", 0.2395, 0, 0.511], ["W", "4g", 0, 0.2721, 0], ["O", "4i", 0.0978, 0, 0.8001], ["O", "4i", 0.3851, 0, 0.2226], ["O", "8j", 0.1503, 0.2539, 0.3021]], "relaxed_in": "r²SCAN", "starting_structure": "a measured one from the Crystallography Open Database"}, "ground_state": {"method": "r²SCAN", "program": "our DFT code", "energy_above_hull_meV_per_atom": 0, "magnetic_order": "none"}, "notes_on_the_results": {"notes": ["Aligned by the mean electrostatic potential, HSE06's valence-band top lies 0.64 eV below r²SCAN's, and its conduction-band bottom 0.28 eV above r²SCAN's, whose gap is 1.41 eV with the supercell's settings. These values leave out spin–orbit coupling, which narrows the ground state's gap by 0.02 eV. Unless it is said below, a deep level stays put while those edges move, so its depth changes by that edge's shift.", "At the level (+1/0) the electron is localised on a bonded pair of W that were 2.56 Å apart. Its energy is taken from the orbital that it fills, in the distorted cell with that orbital empty, since r²SCAN would spread it out, and moves with the conduction-band bottom from r²SCAN to HSE06. It isn't known whether the defect can turn negative, since no starting structure put a second electron into the first one's distortion.", "At a charge of +1, it has 1 O at 0.99 Å. At a charge of 0 the defect has the localised electron. It is shared by two W that were already bonded, and hold 34% and 29% of its orbital. Their bond shortens from 2.56 to 2.47 Å. The first W's 6 bonds to O, of 1.88 to 2.18 Å, lengthen by between 0.00 and 0.04 Å.", "At a charge of 0 the defect can capture a hole from the valence-band top, which frees 1.59 eV. The atoms then move, by 1.2 amu^½ Å in mass-weighted distance, and give 0.71 eV to phonons, so the emission peaks at 0.87 eV. Of that relaxation, 0.30 eV is the correction for the cell's size, mostly for the ions' polarisation beyond it. The motion and its forces are only those within the cell. By the forces that set off that motion, the phonons' mean energy is 87 meV, and so the Huang–Rhys factor is 8.2. That makes the band 0.59 eV wide at half its height in the cold, and 0.61 eV at 300 K. The two states' parabolas cross 0.27 eV up, which is the classical barrier to capture without light. Any error in HSE06's gap passes into these energies. Stiff modes rule the phonons' mean energy, so the Huang–Rhys factor is a lower bound. The hole is taken from its band's edge, though by this method it first traps itself in this crystal, by perhaps 0.91 eV, which would lower the zero-phonon line by as much. In our tests in GaN, this method's emission peaks were 0.15 to 0.9 eV too low.", "By this method an electron also traps itself in the perfect crystal, by 0.41 eV, so no more than the rest of its depth binds it to the defect.", "H₂ is taken as no richer than at 1000 K and 1 bar, and all else is at 0 K. Steam and hydrogen's other gaseous compounds are counted only as solids at 0 K, so in a crystal that hydrogen reduces easily the true formation energy is higher. With the Fermi level less than 0.60 eV above the valence-band top its energy is below zero, so it would form until it had pushed the Fermi level back."]}, "run_times": {"this_property": ["Our DFT code, r²SCAN single point (12 atoms, 80 k-points): 4 s on 4 vCPUs (AMD EPYC).", "Our DFT code, HSE06 single point with band energies (12 atoms, 126 k-points, bands at 4 k-points): 43 s on 16 vCPUs (AMD EPYC).", "Our DFT code, r²SCAN single point with band energies (12 atoms, 189 k-points, bands at 4 k-points): 7 s on 4 vCPUs (AMD EPYC).", "Our DFT code, r²SCAN DFPT Γ-point phonons, permittivity and Born charges with their ground state (12 atoms, 192 k-points, 256-point k-mesh for the field's response in a reduced basis): 5.9 min on 16 vCPUs (AMD EPYC).", "pydefect, finite-size charge corrections, 23 runs: 2 to 3 s each on 4 vCPUs (AMD EPYC), summing to 56 s.", "Its runs, timed or not, include those on the perfect crystal, and any on an element, but not those behind its hull of competing phases."]}}